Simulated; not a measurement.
{"material": "amorphous SiO₂/largely crystalline HfO₂ with an oxide layer of 50% Mg and 50% Ti", "family": "dipole layers between amorphous silica and largely crystalline hafnia", "design": {"dopant": "Mg", "codopant": "Ti", "share": 50}, "added_cations_1e14_per_cm2": {"Mg": 3.63, "Ti": 3.63}, "method": "Learned potentials made this structure. NEP89 quenched the two films, and PET-MAD relaxed them, and then, with every mass set to 25 u, melted the middle of the stack at 5000 K, held it at 3200 K for 4.5 ps, cooled it to 1400 K in 9 ps and then to 100 K, and relaxed it. r²SCAN at 500 eV (PAW, Γ point, dipole correction) then relaxed it for up to 12 steps, towards 0.12 eV/Å. Atoms tagged 0 stayed where the potentials put them, and those tagged 2 moved as one body. The undoped stacks' and crystalline oxides' values were calculated beforehand in the DFT code, with the same PAW files. A threshold shift is the vacuum step of a blank, which is the same stack with a layer of HfO₂, less this stack's.", "check_against_measurements": "This method missed its check: for six elements, differences between mean shifts were 0.32 V off, where 0.25 was allowed and predicting no change gives 0.44. That supports a large change's direction, and not its size. The other quantities are unchecked. Measured with Ti alone, in other stacks: about +0.25 V for 1 nm of its oxide (Maeng et al., Applied Physics Letters 96, 082905, 2010).", "limits": "There is no silicon channel, gate metal or fixed charge, and the layer was put at the interface by hand. The potentials have no explicit long-range electrostatics. PET-MAD's energies favour large dipoles more than r²SCAN's do, so it probably exaggerates differences between layers. The slab's free faces can set its gap. The melt's height is fixed by an assumed volume for each oxide, which the added thickness mostly repeats.", "note": "This is one small glass. Its step scatters from glass to glass by 0.6 to 1.2 V, depending on the layer, so only the mean of many is a prediction. A state's shares are as the DFT code divides it among the atoms, and another division would give other shares.", "zero_of_the_shifts": "The blank only adds HfO₂ to HfO₂, which should shift nothing, yet its vacuum step lies 0.26 ± 0.05 V from that of the stack with no layer, for an unknown cause. So the zero of these shifts is unsure by about that much, and those from the blank were mostly more negative than the measured ones. This layer's mean shift is negative from the blank and positive from the stack with no layer, so the calculation doesn't show which way it moves a threshold.", "threshold_shift_of_all_cells_V": {"mean": -0.203, "standard_error": 0.084, "cells": 128, "mean_from_the_stack_with_no_layer": 0.062}, "r2SCAN": {"vacuum_step_hafnia_less_silica_eV": -1.347, "slab_gap_eV": 3.198, "highest_filled_state_shares": {"Si": 0.0, "O": 0.95, "Hf": 0.05, "Mg": 0.0, "Ti": 0.0}, "lowest_empty_state_shares": {"Si": 0.01, "O": 0.21, "Hf": 0.05, "Mg": 0.0, "Ti": 0.73}, "threshold_shift_V": -0.196, "largest_force_left_eV_per_angstrom": 0.056, "dopants": {"Mg": {"effective_coordination_number": 4.13, "oxygen_bond_angstrom": 2.045, "share_of_its_oxygens_on_Si": 0.33, "share_of_its_oxygens_on_Hf": 0.61}, "Ti": {"effective_coordination_number": 4.63, "oxygen_bond_angstrom": 1.908, "share_of_its_oxygens_on_Si": 0.32, "share_of_its_oxygens_on_Hf": 0.63}}, "Si_O_Si_bridges": 42, "oxygens_on_one_Si": 12, "O_O_bonds": 0}, "structure_from_the_learned_potentials": {"cell_angstrom": [10.5, 10.5, 28.0], "elements": "Si O Si Si Si O O O O Si O O Si O O O O O Si O O Si O O Si Si O Si O Si O O O O Si O O Si O Si O O O Si Si O Si Si Si O Si O O O Si O O O O O O O O Si O O O O O Si O O Hf O Hf O O O O O O Hf O O O Hf Hf O Hf O O Hf Hf Hf O O Hf O Hf O O Hf Hf Hf O Hf O O O Hf O O Hf Hf Hf O O O O O O Hf O O Hf O O O O O O O O O O Hf O O Hf Hf O O O O O Mg Mg O Ti Mg O O Ti O Ti O Mg Ti O O O O O O", "tags": "00001001110001000001110011011001110110111000011011000011100110111100100022121212221221212222211121112112212222112212212112211122222111111211111111111111111111111111", "positions_angstrom": [[8.664, 9.329, 6.027], [10.185, 8.838, 5.966], [7.684, 6.596, 5.88], [7.259, 2.282, 8.306], [7.505, 8.558, 11.556], [2.057, 10.131, 5.948], [5.978, 1.662, 7.512], [1.616, 6.726, 11.328], [1.201, 6.384, 14.454], [2.834, 2.393, 8.894], [9.453, 3.037, 5.033], [3.985, 9.291, 7.423], [4.941, 5.082, 6.053], [10.079, 10.396, 9.503], [10.035, 4.465, 7.282], [1.264, 8.725, 8.012], [8.048, 9.364, 7.547], [1.68, 3.224, 8.079], [7.469, 8.053, 8.347], [2.337, 1.784, 10.321], [3.462, 7.519, 9.465], [2.903, 1.501, 11.805], [6.226, 5.941, 5.537], [8.746, 0.332, 5.417], [5.331, 4.471, 9.052], [2.615, 7.903, 10.823], [8.416, 2.32, 7.191], [8.94, 0.601, 10.47], [4.15, 3.317, 9.205], [5.539, 1.998, 5.967], [4.389, 0.881, 5.696], [9.416, 1.793, 11.467], [10.244, 7.653, 9.767], [7.79, 1.277, 9.511], [3.386, 0.126, 6.738], [9.404, 5.822, 11.476], [0.518, 5.038, 9.681], [2.026, 5.938, 5.901], [8.497, 9.834, 11.43], [4.722, 9.639, 11.445], [6.818, 3.717, 8.852], [6.88, 1.986, 5.044], [7.811, 8.13, 5.279], [4.512, 8.522, 8.725], [0.859, 4.606, 8.196], [1.868, 0.864, 12.906], [9.308, 2.606, 12.894], [1.22, 8.806, 6.39], [0.167, 6.304, 10.639], [5.716, 5.435, 10.249], [9.922, 4.499, 5.654], [8.8, 5.603, 5.258], [1.813, 5.718, 7.502], [5.887, 7.891, 8.206], [2.693, 5.866, 14.724], [0.299, 3.186, 13.283], [9.483, 9.156, 14.811], [4.932, 5.23, 7.657], [3.539, 5.602, 5.435], [1.691, 9.213, 10.499], [4.262, 0.619, 11.858], [0.9, 5.006, 5.137], [4.886, 9.644, 9.838], [0.507, 9.057, 9.408], [7.611, 7.886, 9.993], [7.592, 7.198, 12.457], [4.967, 3.49, 5.743], [1.839, 7.519, 5.648], [9.147, 5.822, 14.991], [8.409, 1.913, 5.62], [7.998, 6.759, 7.495], [3.024, 1.074, 7.981], [6.214, 5.394, 21.441], [7.326, 3.644, 21.15], [1.836, 9.088, 17.626], [10.048, 0.141, 20.953], [0.281, 0.139, 17.327], [7.657, 1.895, 22.964], [5.744, 1.679, 16.225], [4.848, 1.891, 22.916], [10.046, 3.637, 20.949], [3.55, 0.141, 22.539], [8.617, 7.399, 16.924], [2.078, 0.14, 21.147], [7.328, 0.146, 21.151], [1.968, 5.209, 17.782], [0.963, 1.891, 21.43], [8.319, 3.52, 17.008], [0.964, 8.891, 21.432], [2.406, 8.892, 22.962], [2.405, 1.894, 22.956], [8.802, 3.641, 22.537], [0.964, 5.39, 21.431], [9.71, 3.709, 18.762], [3.17, 3.354, 17.624], [5.855, 4.055, 17.095], [6.215, 8.895, 21.439], [0.716, 7.037, 17.364], [9.722, 7.204, 18.819], [8.759, 8.992, 18.964], [4.798, 0.144, 20.956], [7.519, 5.508, 16.609], [4.966, 7.13, 18.898], [8.802, 0.143, 22.539], [7.659, 5.392, 22.967], [1.68, 1.87, 17.156], [10.1, 1.892, 22.909], [4.849, 5.392, 22.915], [2.077, 7.141, 21.149], [6.212, 1.894, 21.44], [1.444, 8.859, 15.69], [3.471, 5.534, 19.018], [3.551, 7.14, 22.541], [3.548, 3.641, 22.539], [9.572, 0.323, 18.942], [10.045, 7.14, 20.949], [4.848, 8.891, 22.912], [3.59, 8.127, 17.713], [2.405, 5.391, 22.961], [3.653, 8.496, 11.914], [8.126, 0.506, 17.088], [8.804, 7.141, 22.54], [7.658, 8.897, 22.966], [0.624, 3.717, 17.239], [4.8, 3.884, 18.848], [5.905, 6.849, 16.991], [4.797, 7.142, 20.956], [10.1, 5.389, 22.906], [4.797, 3.641, 20.957], [2.077, 3.643, 21.144], [10.1, 8.886, 22.908], [8.539, 2.047, 19.047], [0.806, 8.824, 19.305], [6.096, 8.659, 19.294], [0.777, 1.438, 15.318], [4.464, 7.8, 15.818], [0.641, 5.358, 19.323], [7.326, 7.145, 21.156], [9.457, 0.463, 15.505], [10.332, 7.472, 15.495], [0.7, 1.897, 19.151], [3.019, 0.293, 17.547], [6.027, 5.424, 19.356], [3.888, 9.618, 14.958], [3.067, 6.132, 16.333], [7.549, 5.865, 10.646], [2.112, 10.303, 14.497], [3.12, 2.918, 12.565], [4.515, 0.301, 16.25], [7.252, 8.939, 17.653], [8.672, 5.462, 18.576], [5.972, 2.202, 19.043], [8.095, 5.582, 13.537], [6.138, 9.241, 12.069], [7.079, 2.223, 17.53], [5.696, 9.45, 16.549], [4.409, 3.299, 15.812], [1.914, 2.674, 13.936], [2.832, 4.235, 14.723], [6.743, 5.386, 14.691], [3.925, 6.764, 14.174], [8.799, 1.567, 14.04], [8.266, 3.872, 12.865], [3.159, 1.739, 15.411]]}, "structure_after_r2SCAN": {"cell_angstrom": [10.5, 10.5, 28.0], "elements": "Si O Si Si Si O O O O Si O O Si O O O O O Si O O Si O O Si Si O Si O Si O O O O Si O O Si O Si O O O Si Si O Si Si Si O Si O O O Si O O O O O O O O Si O O O O O Si O O Hf O Hf O O O O O O Hf O O O Hf Hf O Hf O O Hf Hf Hf O O Hf O Hf O O Hf Hf Hf O Hf O O O Hf O O Hf Hf Hf O O O O O O Hf O O Hf O O O O O O O O O O Hf O O Hf Hf O O O O O Mg Mg O Ti Mg O O Ti O Ti O Mg Ti O O O O O O", "tags": "00001001110001000001110011011001110110111000011011000011100110111100100022121212221221212222211121112112212222112212212112211122222111111211111111111111111111111111", "positions_angstrom": [[8.664, 9.329, 6.027], [10.185, 8.838, 5.966], [7.684, 6.596, 5.88], [7.259, 2.282, 8.306], [7.524, 8.667, 11.527], [2.057, 10.131, 5.948], [5.978, 1.662, 7.512], [1.638, 6.774, 11.299], [1.231, 6.741, 14.261], [2.854, 2.413, 8.862], [9.453, 3.037, 5.033], [3.985, 9.291, 7.423], [4.941, 5.082, 6.053], [10.091, 10.446, 9.462], [10.035, 4.465, 7.282], [1.264, 8.725, 8.012], [8.048, 9.364, 7.547], [1.68, 3.224, 8.079], [7.469, 8.053, 8.347], [2.322, 1.841, 10.278], [3.47, 7.532, 9.475], [2.935, 1.643, 11.743], [6.226, 5.941, 5.537], [8.746, 0.332, 5.417], [5.346, 4.481, 9.048], [2.626, 7.966, 10.814], [8.416, 2.32, 7.191], [8.968, 0.669, 10.431], [4.173, 3.318, 9.191], [5.539, 1.998, 5.967], [4.389, 0.881, 5.696], [9.447, 1.918, 11.353], [10.245, 7.703, 9.75], [7.768, 1.276, 9.502], [3.386, 0.126, 6.738], [9.421, 5.948, 11.48], [0.496, 5.072, 9.672], [2.026, 5.938, 5.901], [8.543, 9.921, 11.419], [4.725, 9.738, 11.404], [6.828, 3.726, 8.831], [6.88, 1.986, 5.044], [7.811, 8.13, 5.279], [4.512, 8.522, 8.725], [0.859, 4.606, 8.196], [1.847, 1.096, 12.818], [9.326, 2.81, 12.73], [1.22, 8.806, 6.39], [0.187, 6.362, 10.617], [5.732, 5.448, 10.245], [9.922, 4.499, 5.654], [8.8, 5.603, 5.258], [1.813, 5.718, 7.502], [5.887, 7.891, 8.206], [2.708, 6.174, 14.528], [0.307, 3.432, 13.078], [9.48, 9.449, 14.68], [4.932, 5.23, 7.657], [3.539, 5.602, 5.435], [1.691, 9.264, 10.481], [4.27, 0.726, 11.807], [0.9, 5.006, 5.137], [4.886, 9.682, 9.802], [0.51, 9.101, 9.392], [7.616, 7.949, 9.991], [7.618, 7.338, 12.459], [4.967, 3.49, 5.743], [1.839, 7.519, 5.648], [9.203, 6.06, 14.916], [8.409, 1.913, 5.62], [7.998, 6.759, 7.495], [3.024, 1.074, 7.981], [6.276, 5.771, 21.264], [7.388, 4.021, 20.974], [1.89, 9.415, 17.456], [10.109, 0.518, 20.776], [0.346, 0.489, 17.169], [7.719, 2.272, 22.788], [5.777, 1.986, 16.105], [4.91, 2.268, 22.74], [10.108, 4.014, 20.772], [3.612, 0.518, 22.363], [8.652, 7.724, 16.781], [2.14, 0.517, 20.971], [7.39, 0.523, 20.974], [2.028, 5.548, 17.618], [1.024, 2.268, 21.253], [8.382, 3.848, 16.866], [1.026, 9.268, 21.256], [2.468, 9.269, 22.785], [2.467, 2.271, 22.779], [8.864, 4.018, 22.361], [1.026, 5.767, 21.254], [9.779, 4.048, 18.603], [3.237, 3.687, 17.462], [5.912, 4.373, 16.938], [6.277, 9.272, 21.262], [0.756, 7.377, 17.201], [9.772, 7.55, 18.66], [8.821, 9.344, 18.795], [4.86, 0.521, 20.78], [7.576, 5.814, 16.492], [5.031, 7.491, 18.718], [8.863, 0.52, 22.363], [7.721, 5.769, 22.79], [1.743, 2.214, 17.0], [10.162, 2.269, 22.732], [4.91, 5.77, 22.738], [2.138, 7.518, 20.972], [6.274, 2.271, 21.263], [1.441, 9.191, 15.544], [3.54, 5.888, 18.827], [3.613, 7.517, 22.364], [3.61, 4.018, 22.363], [9.634, 0.665, 18.785], [10.107, 7.517, 20.772], [4.91, 9.268, 22.735], [3.639, 8.447, 17.521], [2.467, 5.768, 22.784], [3.658, 8.605, 11.884], [8.179, 0.834, 16.936], [8.866, 7.518, 22.364], [7.72, 9.274, 22.789], [0.687, 4.055, 17.077], [4.864, 4.241, 18.679], [5.94, 7.15, 16.804], [4.859, 7.518, 20.779], [10.162, 5.766, 22.729], [4.859, 4.018, 20.78], [2.139, 4.02, 20.967], [10.162, 9.263, 22.732], [8.606, 2.389, 18.89], [0.865, 9.183, 19.134], [6.152, 9.022, 19.102], [0.817, 1.789, 15.172], [4.512, 8.084, 15.631], [0.704, 5.714, 19.151], [7.388, 7.522, 20.979], [9.516, 0.749, 15.375], [10.357, 7.779, 15.345], [0.765, 2.254, 18.988], [3.076, 0.611, 17.376], [6.092, 5.789, 19.172], [3.917, 9.901, 14.805], [3.063, 6.473, 16.133], [7.551, 5.904, 10.657], [2.16, 10.601, 14.396], [3.184, 3.086, 12.444], [4.576, 0.591, 16.093], [7.323, 9.297, 17.472], [8.733, 5.797, 18.436], [6.041, 2.558, 18.901], [8.168, 5.736, 13.463], [6.158, 9.371, 12.021], [7.142, 2.549, 17.389], [5.759, 9.741, 16.347], [4.474, 3.596, 15.631], [1.926, 2.96, 13.79], [2.808, 4.539, 14.546], [6.805, 5.548, 14.593], [3.997, 7.004, 14.001], [8.83, 1.816, 13.915], [8.236, 4.035, 12.685], [3.209, 2.053, 15.244]]}, "run_times": ["melt and quench of 2 cells with the learned potential PET-MAD, 64 runs (164 atoms): 3,174 to 5,339 s each on 4 vCPUs (AMD EPYC, Intel Xeon).", "r²SCAN relaxation, 128 runs (164 atoms): 105 to 850 s each on 16 vCPUs (AMD EPYC, Intel Xeon).", "HSE06 single point, 4 runs (164 atoms): 424 to 1,184 s each on 16 vCPUs (AMD EPYC, Intel Xeon)."]}